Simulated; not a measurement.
{"material": "amorphous Lu₂O₃ on monolayer WSe₂", "family": "amorphous insulators on monolayer channels", "design": {"channel": "WSe2", "host": "Lu", "guest": null, "share": 0.2, "nitrogen": 0}, "what": "one periodic stack of amorphous Lu₂O₃ and monolayer WSe₂, with two interfaces", "formula": "Lu48W12H8O76Se24", "method": "A stack is periodic, with one perfect trigonal prismatic sheet of 12 formula units between the two faces of a film of the insulator. The film was melted and quenched alone by the learned potential PET-MAD, with every mass set to 25 u, and four hydrogens on each face, which extra anions balance (two H₂O in an oxide). Restraints kept it within 21 Å, the anions apart, and each hydrogen on an anion near its face. That potential, with D3's dispersion, laid the sheet on the film and set the stack's height. Then r²SCAN+rVV10 relaxed its atoms for up to about eight steps at Γ, and r²SCAN at one other k-point lined up the sheet and the film's middle by the potentials at their atoms. The insulator's edges are medians over 6 cells of the glass alone, which PET-MAD quenched and r²SCAN relaxed. They are from PBE0 with 1/ε∞ of exact exchange, in one snapshot of PET-MAD's zero-point and 300 K vibrations. The sheet is cut from the 2H crystal, as r²SCAN+rVV10 relaxes that. Its edges are the free sheet's in HSE06, each moved as spin–orbit coupling moves r²SCAN's. The code is our DFT code, but for the crystal, the spin–orbit shifts and the glass's ε∞, which are VASP's.", "check_against_measurements": {"summary": "This method failed its check, against 20 barriers for holes by photoemission on MoS₂ and WS₂ of one or more layers. A change of insulator was 1.31 eV off (root mean square), where 0.5 was allowed and predicting no change gives 1.28. The values were 1.0 eV off, and the worst, one each of TiO₂ and ZnO, 2.5 eV. Three changes of channel on silica were 0.95 eV off, against 0.57. Six conduction edges by internal photoemission were from 0.4 eV too low to 1.4 eV too high. These figures are from before hydrogen was tethered to the anions in the melt. The channel's gap, which the barrier for electrons subtracts, is unchecked, as are the density, the permittivity and the bonds.", "properties": {}}, "caveats": ["The barriers rest on the dipoles of the film's faces, which the potential and the assumed amount of hydrogen set, and the standard errors leave that out. The potential feels no long-range field, and nothing keeps a film unpolarised. So a stack's barriers are for the film's middle, between faces whose own can differ by 2 eV. An insulator that is grown on a sheet may meet it quite differently, and its screening of the sheet's gap isn't included.", "A stack has a gap if r²SCAN gives it over 0.3 eV at its one k-point. The others are averaged in, and the mean is unsound if they are the majority.", "By our own rule, a cell is partly crystallised if its cations' strongest Bragg peak is over half a perfect crystal's. Glassy ones have 0.15 to 0.4 of it, and some lie between.", "The hybrid's gaps of these glasses can miss those of real films by about 2 eV either way. Silica's is 9.9 eV against a measured 8.9 (Afanas'ev and Stesmans, 2000).", "The quick quench leaves defects in some films, such as molecules of water, or silicon with under four anions."], "this_stack": {"electron_barrier_ev": 2.746, "hole_barrier_ev": 0.985, "r2scan_gap_at_one_k_point_ev": 1.512}, "mean_of_all_stacks": {"electron_barrier_ev": 2.285, "hole_barrier_ev": 1.447, "percent_with_a_gap": 100.0}, "partly_crystallised": false, "strongest_bragg_peak_of_the_cations": 0.345, "closest_pair_across_without_hydrogen": {"atoms": "Se–Lu", "angstrom": 2.96}, "hydrogens_on_no_anion": 0, "oxygens_with_two_or_more_hydrogens": 0, "quench_ps": 14.1, "structure_from_learned_potential": {"lattice_angstrom": [[11.424, 0.0, 0.0], [-5.712, 9.894, 0.0], [0.0, 0.0, 24.209]], "sites_fractional": [["W", 0.1541, 0.6572, 0.0546], ["Se", 0.8182, 0.3213, 0.9858], ["Se", 0.8183, 0.3225, 0.1233], ["W", 0.3193, 0.9896, 0.0557], ["Se", 0.9848, 0.6564, 0.9862], ["Se", 0.986, 0.6542, 0.1218], ["W", 0.153, 0.1562, 0.0566], ["Se", 0.8209, 0.8262, 0.9895], ["Se", 0.8202, 0.8232, 0.1243], ["W", 0.3202, 0.4885, 0.0573], ["Se", 0.9865, 0.1553, 0.9868], ["Se", 0.985, 0.1566, 0.1241], ["W", 0.4863, 0.8233, 0.056], ["Se", 0.1547, 0.4894, 0.9876], ["Se", 0.1502, 0.4884, 0.1239], ["W", 0.4842, 0.3215, 0.0573], ["Se", 0.1534, 0.9908, 0.9871], ["Se", 0.153, 0.9887, 0.1249], ["W", 0.652, 0.6549, 0.0569], ["Se", 0.3191, 0.3225, 0.9882], ["Se", 0.3184, 0.322, 0.1266], ["W", 0.8193, 0.9915, 0.0561], ["Se", 0.4857, 0.6555, 0.9882], ["Se", 0.4863, 0.6572, 0.1258], ["W", 0.6516, 0.1565, 0.0552], ["Se", 0.3214, 0.8237, 0.9864], ["Se", 0.3186, 0.8222, 0.124], ["W", 0.8173, 0.4871, 0.0549], ["Se", 0.4847, 0.1567, 0.9871], ["Se", 0.4854, 0.1547, 0.1252], ["W", 0.9881, 0.8245, 0.0556], ["Se", 0.6488, 0.4854, 0.9885], ["Se", 0.6532, 0.4889, 0.1255], ["W", 0.984, 0.3212, 0.0549], ["Se", 0.6528, 0.9898, 0.9868], ["Se", 0.6528, 0.9918, 0.124], ["O", 0.3448, 0.9251, 0.2718], ["O", 0.7176, 0.1649, 0.5967], ["O", 0.5851, 0.924, 0.4695], ["Lu", 0.3785, 0.1098, 0.3057], ["O", 0.1661, 0.2915, 0.4771], ["Lu", 0.9311, 0.3143, 0.61], ["O", 0.7774, 0.5924, 0.6825], ["O", 0.4282, 0.3543, 0.5032], ["O", 0.5796, 0.2858, 0.3146], ["Lu", 0.2194, 0.8008, 0.7729], ["O", 0.0507, 0.2483, 0.2413], ["O", 0.4115, 0.464, 0.8449], ["O", 0.8035, 0.3648, 0.3809], ["O", 0.4308, 0.4665, 0.6388], ["O", 0.1646, 0.4288, 0.8489], ["O", 0.2311, 0.4858, 0.7312], ["Lu", 0.4807, 0.4569, 0.3106], ["O", 0.8631, 0.3262, 0.2511], ["Lu", 0.8397, 0.13, 0.2571], ["Lu", 0.3722, 0.6099, 0.6747], ["Lu", 0.1448, 0.7748, 0.3051], ["Lu", 0.8195, 0.489, 0.5344], ["Lu", 0.3777, 0.2679, 0.6669], ["O", 0.1001, 0.1345, 0.393], ["Lu", 0.7328, 0.9824, 0.3926], ["O", 0.618, 0.3385, 0.8252], ["O", 0.4697, 0.3945, 0.3934], ["Lu", 0.4349, 0.1907, 0.5439], ["O", 0.173, 0.8249, 0.6088], ["Lu", 0.2899, 0.582, 0.3881], ["Lu", 0.691, 0.9726, 0.6307], ["Lu", 0.9515, 0.5597, 0.4089], ["O", 0.8545, 0.6703, 0.5778], ["O", 0.4845, 0.8511, 0.606], ["O", 0.5462, 0.3032, 0.7211], ["Lu", 0.7872, 0.4259, 0.2976], ["O", 0.4359, 0.1193, 0.6263], ["O", 0.8669, 0.1228, 0.4538], ["Lu", 0.6429, 0.5675, 0.6162], ["O", 0.752, 0.9394, 0.7589], ["O", 0.1667, 0.3896, 0.341], ["Lu", 0.0605, 0.4806, 0.7853], ["O", 0.5614, 0.1629, 0.4814], ["O", 0.7161, 0.7938, 0.6346], ["Lu", 0.5919, 0.6339, 0.8197], ["O", 0.605, 0.0458, 0.7024], ["O", 0.1471, 0.9779, 0.3209], ["O", 0.2845, 0.1852, 0.8113], ["O", 0.0178, 0.5465, 0.3235], ["Lu", 0.0046, 0.1052, 0.5121], ["O", 0.9609, 0.7269, 0.3613], ["Lu", 0.9193, 0.6802, 0.848], ["O", 0.7369, 0.6667, 0.8853], ["Lu", 0.556, 0.5369, 0.4618], ["O", 0.4068, 0.5996, 0.458], ["O", 0.0193, 0.969, 0.5755], ["O", 0.5569, 0.9736, 0.361], ["Lu", 0.4602, 0.7497, 0.5254], ["Lu", 0.4487, 0.8249, 0.2998], ["O", 0.8939, 0.4973, 0.8204], ["O", 0.4487, 0.9738, 0.8156], ["O", 0.7979, 0.0037, 0.5529], ["O", 0.8246, 0.3357, 0.7055], ["O", 0.9756, 0.7223, 0.2471], ["O", 0.392, 0.1105, 0.3932], ["O", 0.0802, 0.8529, 0.8145], ["Lu", 0.7576, 0.4631, 0.7528], ["O", 0.296, 0.0023, 0.7308], ["Lu", 0.082, 0.4392, 0.27], ["Lu", 0.3079, 0.6061, 0.8787], ["O", 0.271, 0.2075, 0.5933], ["O", 0.7219, 0.4891, 0.4571], ["Lu", 0.2151, 0.3317, 0.7863], ["O", 0.8851, 0.1441, 0.34], ["Lu", 0.0211, 0.2873, 0.4071], ["Lu", 0.5391, 0.8609, 0.7657], ["Lu", 0.8255, 0.1501, 0.74], ["Lu", 0.8379, 0.7598, 0.2966], ["O", 0.1942, 0.671, 0.8372], ["Lu", 0.6019, 0.2945, 0.4061], ["Lu", 0.1351, 0.5826, 0.5208], ["O", 0.36, 0.7811, 0.715], ["O", 0.0074, 0.6578, 0.4917], ["Lu", 0.1316, 0.0185, 0.7619], ["Lu", 0.417, 0.9419, 0.4306], ["O", 0.0596, 0.6429, 0.7278], ["Lu", 0.7847, 0.787, 0.7164], ["O", 0.0977, 0.498, 0.4368], ["Lu", 0.6365, 0.2337, 0.6576], ["O", 0.7778, 0.6557, 0.7853], ["Lu", 0.7221, 0.1284, 0.5096], ["O", 0.9918, 0.5239, 0.5989], ["O", 0.5475, 0.6793, 0.734], ["O", 0.3234, 0.261, 0.2848], ["O", 0.9187, 0.9693, 0.2555], ["Lu", 0.1162, 0.1621, 0.3027], ["Lu", 0.3618, 0.9155, 0.6509], ["O", 0.1974, 0.2019, 0.7093], ["O", 0.6331, 0.3781, 0.5902], ["Lu", 0.8103, 0.8219, 0.55], ["Lu", 0.9902, 0.6746, 0.6498], ["Lu", 0.4476, 0.1629, 0.7893], ["Lu", 0.2923, 0.2183, 0.4339], ["O", 0.6066, 0.6569, 0.5362], ["O", 0.2322, 0.6545, 0.2508], ["O", 0.6896, 0.5595, 0.2886], ["O", 0.4433, 0.6271, 0.3241], ["O", 0.9489, 0.8951, 0.479], ["O", 0.0692, 0.2573, 0.5815], ["O", 0.8103, 0.8575, 0.3669], ["Lu", 0.0592, 0.1004, 0.6416], ["Lu", 0.1085, 0.8659, 0.5307], ["O", 0.2879, 0.5714, 0.5747], ["Lu", 0.0061, 0.9164, 0.396], ["O", 0.4974, 0.7453, 0.8414], ["O", 0.644, 0.9252, 0.2547], ["O", 0.2904, 0.7681, 0.3698], ["O", 0.8922, 0.1285, 0.6642], ["O", 0.004, 0.2612, 0.7788], ["O", 0.2554, 0.0535, 0.4929], ["O", 0.2974, 0.7854, 0.4974], ["O", 0.8854, 0.3418, 0.5221], ["Lu", 0.2815, 0.3833, 0.5544], ["O", 0.9911, 0.9184, 0.6969], ["H", 0.2531, 0.6947, 0.2145], ["H", 0.9791, 0.7145, 0.2077], ["H", 0.9626, 0.973, 0.221], ["H", 0.6495, 0.8742, 0.2242], ["H", 0.6776, 0.3584, 0.8561], ["H", 0.713, 0.6651, 0.9234], ["H", 0.4516, 0.9494, 0.8534], ["H", 0.4016, 0.3822, 0.861]]}, "structure_after_r2scan": {"lattice_angstrom": [[11.424, 0.0, 0.0], [-5.712, 9.894, 0.0], [0.0, 0.0, 24.209]], "sites_fractional": [["W", 0.0888, 0.6472, 0.0584], ["Se", 0.7533, 0.313, 0.9881], ["Se", 0.7519, 0.3142, 0.127], ["W", 0.2533, 0.981, 0.0586], ["Se", 0.9225, 0.6485, 0.9894], ["Se", 0.9179, 0.6439, 0.1252], ["W", 0.0871, 0.1478, 0.0595], ["Se", 0.7537, 0.8182, 0.9924], ["Se", 0.7543, 0.8145, 0.1284], ["W", 0.252, 0.478, 0.0599], ["Se", 0.9196, 0.1472, 0.9903], ["Se", 0.9186, 0.1483, 0.1278], ["W", 0.4204, 0.816, 0.0594], ["Se", 0.0882, 0.4805, 0.9894], ["Se", 0.0855, 0.4798, 0.1283], ["W", 0.419, 0.3146, 0.0588], ["Se", 0.0869, 0.9821, 0.9896], ["Se", 0.088, 0.9811, 0.1282], ["W", 0.5885, 0.6463, 0.0597], ["Se", 0.252, 0.3133, 0.9898], ["Se", 0.2533, 0.313, 0.1293], ["W", 0.751, 0.9821, 0.0597], ["Se", 0.4208, 0.6464, 0.9923], ["Se", 0.4212, 0.6475, 0.1282], ["W", 0.5864, 0.1479, 0.0578], ["Se", 0.2547, 0.8145, 0.9892], ["Se", 0.253, 0.8147, 0.1278], ["W", 0.7512, 0.4783, 0.057], ["Se", 0.419, 0.1481, 0.9892], ["Se", 0.4203, 0.1478, 0.1276], ["W", 0.9217, 0.8158, 0.059], ["Se", 0.5843, 0.4794, 0.9891], ["Se", 0.5874, 0.479, 0.1281], ["W", 0.9193, 0.3147, 0.0585], ["Se", 0.5861, 0.9807, 0.9893], ["Se", 0.5848, 0.9833, 0.1283], ["O", 0.3675, 0.9292, 0.2701], ["O", 0.7343, 0.1649, 0.5967], ["O", 0.6033, 0.9257, 0.469], ["Lu", 0.3938, 0.1113, 0.3054], ["O", 0.1839, 0.2963, 0.4766], ["Lu", 0.9484, 0.3165, 0.6099], ["O", 0.7934, 0.595, 0.6826], ["O", 0.4462, 0.3576, 0.5032], ["O", 0.5924, 0.2926, 0.3146], ["Lu", 0.227, 0.8043, 0.7719], ["O", 0.0682, 0.2495, 0.2381], ["O", 0.4489, 0.4452, 0.8275], ["O", 0.8212, 0.3612, 0.3793], ["O", 0.4479, 0.4721, 0.6393], ["O", 0.2094, 0.4594, 0.8466], ["O", 0.2408, 0.4898, 0.7278], ["Lu", 0.5083, 0.4576, 0.3101], ["O", 0.8761, 0.3233, 0.2454], ["Lu", 0.8571, 0.1293, 0.2567], ["Lu", 0.3879, 0.6168, 0.6725], ["Lu", 0.1676, 0.781, 0.305], ["Lu", 0.8363, 0.4898, 0.5335], ["Lu", 0.3946, 0.2737, 0.6669], ["O", 0.121, 0.141, 0.392], ["Lu", 0.7527, 0.9844, 0.3923], ["O", 0.6516, 0.2941, 0.8223], ["O", 0.4897, 0.3979, 0.3935], ["Lu", 0.4527, 0.194, 0.5441], ["O", 0.1881, 0.8251, 0.609], ["Lu", 0.3119, 0.5839, 0.3872], ["Lu", 0.709, 0.9738, 0.6321], ["Lu", 0.9654, 0.561, 0.4077], ["O", 0.8717, 0.6706, 0.5776], ["O", 0.5002, 0.8477, 0.6088], ["O", 0.5637, 0.3071, 0.7198], ["Lu", 0.8007, 0.4176, 0.2961], ["O", 0.4524, 0.1216, 0.6261], ["O", 0.8855, 0.1238, 0.4533], ["Lu", 0.6592, 0.569, 0.6163], ["O", 0.767, 0.9435, 0.7599], ["O", 0.1805, 0.3926, 0.3392], ["Lu", 0.0731, 0.4839, 0.7847], ["O", 0.5776, 0.163, 0.4807], ["O", 0.7357, 0.7963, 0.6355], ["Lu", 0.6033, 0.6389, 0.8198], ["O", 0.62, 0.05, 0.7045], ["O", 0.1649, 0.9831, 0.3182], ["O", 0.3086, 0.1875, 0.8109], ["O", 0.0234, 0.5503, 0.3165], ["Lu", 0.0236, 0.1081, 0.5124], ["O", 0.9886, 0.7362, 0.3618], ["Lu", 0.9344, 0.6801, 0.8458], ["O", 0.7567, 0.6745, 0.8863], ["Lu", 0.5756, 0.5396, 0.4626], ["O", 0.4255, 0.6018, 0.4582], ["O", 0.0388, 0.9709, 0.576], ["O", 0.5774, 0.9754, 0.3599], ["Lu", 0.4787, 0.7526, 0.5259], ["Lu", 0.4706, 0.827, 0.2987], ["O", 0.9024, 0.4913, 0.8214], ["O", 0.447, 0.9614, 0.8153], ["O", 0.8159, 0.0063, 0.5538], ["O", 0.845, 0.3404, 0.7045], ["O", 0.0201, 0.7604, 0.24], ["O", 0.4093, 0.1113, 0.3924], ["O", 0.0874, 0.8587, 0.8128], ["Lu", 0.7702, 0.4601, 0.7515], ["O", 0.3066, 0.002, 0.7292], ["Lu", 0.0984, 0.442, 0.2691], ["Lu", 0.3122, 0.6387, 0.8806], ["O", 0.2894, 0.2117, 0.5931], ["O", 0.7428, 0.4914, 0.4549], ["Lu", 0.2402, 0.3445, 0.7837], ["O", 0.9047, 0.1471, 0.3391], ["Lu", 0.0391, 0.2911, 0.4074], ["Lu", 0.5526, 0.8662, 0.7647], ["Lu", 0.8449, 0.1566, 0.7419], ["Lu", 0.8686, 0.7654, 0.2962], ["O", 0.1798, 0.6785, 0.8413], ["Lu", 0.6212, 0.2959, 0.4067], ["Lu", 0.1528, 0.5849, 0.5191], ["O", 0.3699, 0.783, 0.7158], ["O", 0.024, 0.6589, 0.4906], ["Lu", 0.1471, 0.0273, 0.7625], ["Lu", 0.4368, 0.9439, 0.4302], ["O", 0.0658, 0.6414, 0.7291], ["Lu", 0.802, 0.7897, 0.7175], ["O", 0.1157, 0.5035, 0.4338], ["Lu", 0.6536, 0.2354, 0.6568], ["O", 0.7854, 0.6506, 0.7858], ["Lu", 0.7403, 0.1298, 0.5096], ["O", 0.0105, 0.5262, 0.5977], ["O", 0.5617, 0.6877, 0.7348], ["O", 0.3434, 0.2675, 0.2833], ["O", 0.9287, 0.9667, 0.2529], ["Lu", 0.1363, 0.1679, 0.302], ["Lu", 0.3761, 0.918, 0.6507], ["O", 0.2144, 0.2113, 0.7094], ["O", 0.6499, 0.3796, 0.5887], ["Lu", 0.829, 0.8245, 0.551], ["Lu", 0.0042, 0.6732, 0.6486], ["Lu", 0.4664, 0.1574, 0.7855], ["Lu", 0.3118, 0.2219, 0.4339], ["O", 0.6241, 0.6598, 0.5368], ["O", 0.2549, 0.6558, 0.2504], ["O", 0.7217, 0.5645, 0.2845], ["O", 0.4665, 0.6289, 0.3231], ["O", 0.9667, 0.8986, 0.479], ["O", 0.0866, 0.2602, 0.5812], ["O", 0.832, 0.8617, 0.365], ["Lu", 0.0762, 0.1034, 0.6418], ["Lu", 0.1271, 0.868, 0.5303], ["O", 0.306, 0.5757, 0.574], ["Lu", 0.0262, 0.9232, 0.3967], ["O", 0.5013, 0.7471, 0.8433], ["O", 0.6605, 0.9288, 0.2484], ["O", 0.3112, 0.7682, 0.3677], ["O", 0.9104, 0.1336, 0.6658], ["O", 0.0231, 0.2689, 0.7841], ["O", 0.2722, 0.0571, 0.4924], ["O", 0.3165, 0.7895, 0.4966], ["O", 0.9024, 0.3431, 0.521], ["Lu", 0.2982, 0.3866, 0.5542], ["O", 0.0062, 0.9264, 0.6979], ["H", 0.2713, 0.7043, 0.216], ["H", 0.983, 0.6762, 0.2203], ["H", 0.9819, 0.9695, 0.2214], ["H", 0.6865, 0.8713, 0.2292], ["H", 0.7326, 0.3399, 0.8446], ["H", 0.7457, 0.6987, 0.923], ["H", 0.4621, 0.9497, 0.8535], ["H", 0.4281, 0.3538, 0.8372]]}, "definitions": "The barrier for holes is the channel's valence edge less the insulator's, and that for electrons is the insulator's conduction edge less the channel's. By our own rule, the glass's valence edge passes over one filled level for every 20 anions, which in oxides usually puts it 0.2 to 0.7 eV under the highest, and with nitrogen can put it further. Its conduction edge passes over up to as many empty levels that are spread over fewer than ten atoms.", "run_times": ["r²SCAN and HSE06 on the channel in our DFT code, 2 runs (3 to 12 atoms): 24 to 45 s each on 16 vCPUs (AMD EPYC, Intel Xeon).", "melt, quench and vibrations of the glass with PET-MAD, 6 runs (100 atoms): 776 to 1,995 s each on 4 vCPUs (AMD EPYC, Intel Xeon).", "r²SCAN relaxation of the glass in our DFT code, 6 runs (100 atoms): 135 to 831 s each on 16 vCPUs (AMD EPYC).", "levels of the glass in our DFT code, once with HSE06 and twice with dielectric-dependent PBE0, 6 runs (100 atoms): 531 to 915 s each on 16 vCPUs (AMD EPYC, Intel Xeon).", "melt and quench of the film with PET-MAD, 16 runs (132 atoms): 751 to 2,851 s each on 4 vCPUs (AMD EPYC, Intel Xeon).", "relaxation of the sheet on the film with PET-MAD and D3, 16 runs (168 atoms): 379 to 707 s each on 4 vCPUs (AMD EPYC).", "r²SCAN+rVV10 relaxation of the stack in our DFT code, 16 runs (168 atoms): 121 to 255 s each on 16 vCPUs (AMD EPYC, Intel Xeon)."]}